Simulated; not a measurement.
{"formula": "Cu2CdSiTe2Se2", "space_group": "Fmm2", "property": "refractive index and optical absorption", "method": {"name": "r²SCAN+rVV10 by independent particles, moved to HSE06's gap, without excitons, local fields, phonons or spin–orbit coupling", "program": "dft", "known_error": "In our tests on 54 crystals with direct gaps over 1.2 eV, it missed the refractive index measured below the gap by 3% on average, while Abbe numbers were about a quarter too high, and absorption near the edge was often only half the measured."}, "notes": ["The onsets share the error of HSE06's gap. In our tests on 80 compounds of Cu or Ag, HSE06 missed the measured gap by 0.35 eV on average, and was usually too narrow.", "The remaining notes are on the crystal's structure and ground state.", "r²SCAN+rVV10 puts Cu's and Ag's filled d levels too high, so such a compound's gap is typically 0.6 to 1.1 eV too narrow, and can close."], "caution": "Some of these results are doubtful; see the notes after them.", "values": {"refractive_index_at_long_wavelengths": 2.97, "electronic_permittivity": 8.8, "refractive_index_at_589_nm": 3.31, "refractive_index_at_589_nm_by_polarisation": {"along a": 3.26, "along b": 3.27, "along c": 3.41}, "birefringence_at_long_wavelengths": 0.123, "birefringence_at_589_nm": 0.149, "abbe_number": null, "onset_of_direct_absorption_at_1_per_μm_eV": 1.31, "onset_above_band_gap_eV": 0.13, "onset_of_direct_absorption_at_10_per_μm_eV": 2.38, "direct_absorption_at_589_nm_per_μm": 7.3, "efficiency_of_an_ideal_solar_cell_0.5_μm_thick_by_direct_absorption_percent": 29.6}, "structure": {"cell": {"a": 8.345, "b": 8.417, "c": 11.274}, "sites": [["Cu", "8b", 0.25, 0.25, 0], ["Cd", "4a", 0, 0, 0.227], ["Si", "4a", 0, 0, 0.7295], ["Te", "8c", 0, 0.2309, 0.8714], ["Se", "8d", 0.2215, 0, 0.6046]], "relaxed_in": "r²SCAN+rVV10", "starting_structure": "a calculated one from the Open Quantum Materials Database"}, "ground_state": {"method": "r²SCAN+rVV10", "program": "dft", "energy_above_hull_meV_per_atom": 32, "magnetic_order": "none"}, "notes_on_the_results": {"notes": ["Every transition is moved up by 0.61 eV, which makes the least direct gap 1.18 eV, as in HSE06. That is also its band gap.", "The transition across r²SCAN+rVV10's least direct gap, at Γ, is allowed: its Kane energy 2|p|²/m is 1.1 eV, as a mean over polarisations (3.3 along a, 0.00 along b and 0.00 along c). Another strong transition lies only 0.12 eV higher, and isn't counted.", "Some polarisation reaches 1 per μm at 1.22 eV, and at 1.34 eV all of them do, a spread of 0.12 eV. By axis, it is first reached at 1.22 eV along a, 1.34 eV along b and 1.31 eV along c.", "Up to 8 eV, the mean ε₂, smoothed, has peaks of 11 at 4.1 eV and 10 at 5.7 eV.", "Light of 589 nm lies above the direct gap, so the index there is the real part of a complex one, which we haven't tested and which can change fast with the wavelength. The mean index rises by 0.2397 from 656 to 486 nm, for an Abbe number of 9.7, which doesn't count, since the crystal absorbs at or near those wavelengths.", "Sunlight (AM1.5G) offers 40.8 mA/cm² above the band gap of 1.18 eV, of which a film 500 nm thick on a mirror, with no reflection at its front, absorbs 36.3. With only the radiative loss of a perfect absorber with that gap, a film's efficiency would be 29.6%. That is as uncertain as the absorption near the edge.", "The shift exceeds the gap that it corrects, so the strength of the absorption near the edge is uncertain. If p, d or f levels of Te form a band edge, spin–orbit coupling mixes them, which can shrink the spread between polarisations.", "Spin–orbit coupling, which is left out, narrows the least direct gap by 0.12 eV, and may move the onsets by as much."]}, "run_times": {"this_property": ["HSE06 single point with band energies (8 atoms, 75 k-points, bands at 1 k-point): 49 s on 16 vCPUs (AMD EPYC).", "r²SCAN+rVV10 single point with independent-particle optics, 2 runs (8 atoms, 6×6×6 k-mesh): 51 s (1 k-point for the optics, 13 empty bands) and 4.2 min (37 empty bands) on 4 vCPUs.", "Together these used 33 vCPU-minutes."]}}